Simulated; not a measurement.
{"formula": "Cs3RbCo2Cl8", "space_group": "P-3m1", "property": "altermagnetism and spin splitting", "method": {"name": "r²SCAN+U+rVV10 (U = 2.3 eV on Co)", "program": "dft", "known_error": "Its classing of a given order agreed with a second analysis for all 137 antiferromagnets in our tests, so it is as sure as the calculated order and structure."}, "notes": ["These values belong to the calculated collinear order, which may well not be the real one, and another order would have others.", "The remaining notes are on the crystal's structure and ground state.", "In our tests on five chlorides and bromides, the gap in r²SCAN with a U was up to 1.5 eV too narrow.", "r²SCAN+U+rVV10 can choose the wrong magnetic order, or give one to a crystal that really has none."], "caution": "The crystal's structure or ground state is in some doubt; see the notes after the results.", "structure": {"cell": {"a": 7.493, "c": 9.747}, "sites": [["Cs", "1a", 0, 0, 0], ["Cs", "2d", "1/3", "2/3", 0.3711], ["Rb", "1b", 0, 0, 0.5], ["Co", "2d", "1/3", "2/3", 0.8071], ["Cl", "2d", "1/3", "2/3", 0.0355], ["Cl", "6i", 0.1742, 0.8258, 0.709]], "relaxed_in": "r²SCAN+U+rVV10 (U = 2.3 eV on Co)", "starting_structure": "a calculated one from the Alexandria database"}, "values": {"is_altermagnet": false, "largest_spin_moment_within_a_sphere_μB": 2.57}, "ground_state": {"method": "r²SCAN+U+rVV10", "program": "dft", "energy_above_hull_meV_per_atom": 59, "magnetic_order": "antiferromagnetic", "kind_of_order_is_decided_in_this_method": false}, "notes_on_the_results": {"notes": ["In the calculated order, spins are opposed in all of the Co–Co pairs at 5.73 Å and in all at 7.39 Å. The real crystal's pattern can be another.", "It isn't an altermagnet, since an inversion takes one spin's atoms to the other's, which makes the two spins' bands the same at every k-point. None of the orders that were searched is one.", "The remaining notes are on the crystal's structure and ground state.", "The magnetic order is undecided, since the lowest states are too close to rank with confidence.", "The gap depends on the order: in r²SCAN+U+rVV10 and on the same k-points, another state, with a net moment of 6.0 μB per formula unit, has a gap that is 0.09 eV narrower."]}}